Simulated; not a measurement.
{"material": "amorphous Ga₇₅Zn₂₅ oxide", "family": "amorphous oxide semiconductors", "design": {"base": "Ga", "second": "Zn", "second_percent": 25, "third": null, "third_percent": 0, "fourth": null, "fourth_percent": 0}, "nominal_atomic_percent": {"Ga": 31.58, "O": 57.89, "Zn": 10.53}, "method": "One cell of this glass, which learned potentials quenched from the melt and DFT then relaxed. One cell's values scatter about the glass's. Springs kept the hot anions from pairing. So fast a quench leaves more disorder than a real glass has, and the composition may really crystallise or unmix. VASP then calculated the cells in r²SCAN+rVV10 at one k-point, without spin. A cell counts as relaxed if no force is over 0.15 eV/Å. A learned potential proposes how the ions follow a strain or a field, and directions in which it slides are pinned. That can leave one cell's modulus a fifth too high. The moduli are Voigt's averages, an upper bound. Neighbours are counted within 1.32 times the cation's usual distance to its three nearest anions, and their means are over the cations. The mean bond length averages each kind of bond's median. The formation energy is from the elements' crystals and molecules, whose runs had their own cutoff and k-meshes, with no correction. The electrons' responses are plain r²SCAN's. The spectrum is of independent electrons on a finer mesh, with the empty bands raised by HSE06's shift. Tauc's line is fitted where α is 30,000 to 200,000 per cm, and no gap is given where it ends well below the cells' lowest transitions. The index is at 633 nm, from ε∞ in a finite field, with that spectrum's dispersion.", "check_against_measurements": {"summary": "Against measurements on dense films and bulk glasses of oxides and oxynitrides, this method's mean error, and its root-mean-square error in a change, were: density 1% low and 5% (45 cases); Young's modulus 18% low and 21% (29 cases); index 1% high and 3% (34 cases); dielectric constant κ 3% low and 37% (76 cases); Tauc gap 13% low and 23% (31 cases, and 1 with no value). Over amorphous materials of all sorts, they were 1% high and 2% for 50 bond lengths, and 1% high and 13% for 53 coordination numbers. No formation energy or thermal conductivity was compared.", "properties": {"density": {"bar": "met", "least_change_taken_as_resolved": "12%"}, "Young's modulus": {"bar": "missed, with an error in a change of 21% (23% among films), against a bar of 11% and 64% for predicting no change", "least_change_taken_as_resolved": "26%"}, "refractive index": {"bar": "missed, with an error in a change of 4.1% among films, against a bar of 3.5% and 19% for predicting no change", "least_change_taken_as_resolved": "7%"}, "dielectric constant κ": {"bar": "missed, with an error in a change of 37% (45% among films), against a bar of 15% and 90% for predicting no change", "least_change_taken_as_resolved": "57%"}, "mean bond length": {"bar": "missed, with an error in a change of 2.7% among films, against a bar of 2% and 22% for predicting no change", "least_change_taken_as_resolved": "4%"}, "mean coordination number": {"bar": "missed, with an error in a change of 13% (15% among films), against a bar of 10% and 69% for predicting no change", "least_change_taken_as_resolved": "17%"}}}, "atoms_in_the_cell": {"Ga": 32, "O": 58, "Zn": 10}, "density_g_per_cm3": 5.196, "youngs_modulus_gpa": 106.425, "mean_coordination": 4.381, "mean_bond_length_angstrom": 1.902, "formation_energy_ev_per_atom": -1.906, "static_dielectric_constant": 11.229, "refractive_index": 1.897, "bulk_modulus_gpa": 86.359, "shear_modulus_gpa": 41.103, "electronic_dielectric_constant": 3.483, "hse06_gap_between_levels_at_gamma_ev": 3.316, "failures": [], "structure_from_the_learned_potential": {"cubic_cell_side_angstrom": 10.705, "positions_angstrom": {"Ga": [[10.432, 7.488, 0.184], [1.813, 3.301, 8.478], [5.835, 1.264, 5.155], [5.272, 6.439, 3.722], [3.418, 0.944, 3.699], [2.672, 2.146, 0.616], [3.111, 8.503, 4.178], [8.191, 7.371, 3.546], [5.392, 7.51, 8.952], [10.696, 1.568, 1.607], [0.956, 2.658, 5.301], [3.802, 10.146, 9.568], [4.51, 4.558, 9.472], [10.359, 6.505, 8.182], [6.077, 7.772, 5.96], [6.554, 10.16, 7.819], [7.843, 7.359, 0.391], [9.75, 9.842, 7.431], [5.93, 1.075, 0.432], [8.298, 3.062, 5.254], [6.506, 2.443, 8.03], [0.5, 10.306, 4.256], [2.63, 5.919, 7.019], [7.59, 3.729, 10.518], [1.944, 9.511, 1.406], [0.558, 7.211, 3.085], [8.692, 10.251, 1.877], [4.779, 3.573, 1.834], [9.79, 2.526, 8.023], [10.197, 5.425, 5.42], [3.898, 3.307, 6.456], [1.879, 8.905, 7.203]], "O": [[0.936, 4.306, 4.486], [1.891, 9.274, 5.393], [6.307, 7.993, 10.475], [3.656, 5.021, 5.788], [6.083, 6.748, 7.472], [10.244, 0.736, 8.406], [0.791, 6.237, 9.723], [2.077, 1.946, 9.582], [3.399, 8.844, 0.192], [4.998, 10.677, 4.194], [5.052, 9.292, 8.456], [2.357, 10.198, 8.428], [9.047, 8.646, 0.983], [7.73, 6.392, 2.024], [3.069, 9.872, 2.899], [9.039, 6.778, 9.787], [9.083, 4.015, 0.737], [4.343, 2.324, 4.985], [4.438, 7.576, 5.096], [6.545, 0.907, 9.397], [2.121, 2.714, 6.74], [7.54, 1.542, 4.531], [6.334, 2.859, 1.008], [9.319, 0.838, 0.599], [6.123, 1.007, 6.93], [3.668, 2.148, 2.307], [9.941, 2.624, 6.159], [1.492, 0.551, 0.967], [0.979, 3.078, 1.238], [7.117, 3.574, 6.578], [0.632, 9.031, 2.824], [2.965, 7.541, 7.791], [2.882, 4.777, 8.471], [5.117, 7.862, 2.597], [9.873, 6.966, 4.295], [4.241, 6.425, 9.962], [6.909, 9.351, 6.114], [6.821, 10.652, 1.542], [9.109, 5.755, 7.006], [10.672, 6.249, 1.64], [8.187, 2.726, 8.945], [4.803, 3.183, 8.081], [9.948, 0.573, 3.039], [3.787, 3.788, 0.292], [9.92, 10.243, 5.648], [1.602, 1.189, 4.333], [6.87, 6.657, 4.665], [8.951, 4.438, 4.258], [0.951, 8.813, 10.64], [8.229, 9.725, 8.439], [0.841, 5.998, 6.671], [4.167, 0.796, 0.046], [4.516, 4.92, 3.057], [0.083, 3.809, 8.8], [0.134, 8.415, 7.782], [6.465, 4.746, 9.467], [7.905, 9.195, 3.402], [2.299, 6.906, 3.558]], "Zn": [[4.701, 7.539, 0.839], [8.166, 10.396, 4.905], [7.351, 5.26, 7.597], [9.11, 4.947, 2.383], [0.197, 4.499, 0.063], [1.008, 0.253, 9.652], [2.386, 7.381, 9.758], [2.689, 5.035, 4.05], [5.887, 9.611, 2.851], [8.497, 0.522, 9.673]]}}, "structure_relaxed_by_dft": {"cubic_cell_side_angstrom": 10.681, "positions_angstrom": {"Ga": [[10.402, 7.499, 0.162], [1.805, 3.31, 8.46], [5.823, 1.238, 5.143], [5.241, 6.405, 3.756], [3.412, 0.933, 3.698], [2.66, 2.147, 0.62], [3.146, 8.486, 4.143], [8.17, 7.335, 3.531], [5.349, 7.496, 8.932], [10.665, 1.596, 1.621], [0.944, 2.646, 5.281], [3.778, 10.143, 9.527], [4.498, 4.552, 9.455], [10.345, 6.464, 8.157], [6.08, 7.754, 5.962], [6.554, 10.128, 7.826], [7.814, 7.322, 0.372], [9.727, 9.801, 7.425], [5.916, 1.07, 0.439], [8.267, 3.055, 5.233], [6.494, 2.434, 8.017], [0.508, 10.276, 4.249], [2.653, 5.92, 6.976], [7.586, 3.731, 10.504], [1.927, 9.506, 1.39], [0.566, 7.197, 3.07], [8.673, 10.229, 1.882], [4.777, 3.56, 1.833], [9.773, 2.54, 8.009], [10.179, 5.409, 5.4], [3.896, 3.292, 6.441], [1.885, 8.891, 7.168]], "O": [[0.927, 4.296, 4.459], [1.899, 9.25, 5.354], [6.281, 7.998, 10.452], [3.671, 5.002, 5.75], [6.062, 6.715, 7.467], [10.202, 0.74, 8.387], [0.804, 6.244, 9.713], [2.042, 1.942, 9.559], [3.37, 8.824, 0.178], [4.973, 10.599, 4.226], [5.027, 9.277, 8.426], [2.339, 10.208, 8.379], [9.014, 8.62, 0.973], [7.691, 6.358, 2.007], [3.067, 9.861, 2.869], [9.013, 6.751, 9.733], [9.091, 3.993, 0.74], [4.33, 2.299, 4.967], [4.423, 7.552, 5.127], [6.54, 0.897, 9.379], [2.111, 2.71, 6.721], [7.521, 1.531, 4.496], [6.335, 2.852, 1.01], [9.293, 0.854, 0.61], [6.143, 0.995, 6.914], [3.676, 2.132, 2.305], [9.91, 2.618, 6.14], [1.481, 0.578, 0.987], [0.995, 3.104, 1.264], [7.078, 3.569, 6.552], [0.617, 9.016, 2.794], [2.988, 7.537, 7.773], [2.883, 4.785, 8.443], [5.049, 7.841, 2.632], [9.856, 6.952, 4.282], [4.219, 6.411, 9.971], [6.937, 9.322, 6.118], [6.8, 10.624, 1.552], [9.089, 5.726, 6.976], [10.648, 6.239, 1.617], [8.166, 2.743, 8.925], [4.788, 3.161, 8.079], [9.92, 0.576, 3.051], [3.772, 3.778, 0.295], [9.91, 10.209, 5.643], [1.597, 1.186, 4.312], [6.861, 6.627, 4.664], [8.924, 4.431, 4.236], [0.909, 8.868, 10.579], [8.222, 9.663, 8.459], [0.856, 5.98, 6.647], [4.15, 0.805, 0.038], [4.501, 4.897, 3.054], [0.075, 3.852, 8.777], [0.147, 8.376, 7.76], [6.449, 4.76, 9.466], [7.886, 9.161, 3.394], [2.31, 6.886, 3.532]], "Zn": [[4.693, 7.539, 0.856], [8.16, 10.373, 4.893], [7.339, 5.244, 7.593], [9.099, 4.926, 2.38], [0.227, 4.522, 0.091], [0.976, 0.227, 9.646], [2.389, 7.364, 9.726], [2.677, 5.004, 4.013], [5.88, 9.574, 2.862], [8.494, 0.511, 9.661]]}}, "run_times": ["melt and quench on the learned potential PET-MAD-S 1.6 (with VASP's single points, to correct its pressure), 6 runs (100 to 102 atoms): 2,151 to 4,289 s each on 16 vCPUs (AMD EPYC, Intel Xeon).", "r²SCAN+rVV10 relaxation in VASP, 6 runs (100 to 102 atoms): 548 to 3,195 s each on 16 vCPUs (AMD EPYC, Intel Xeon).", "r²SCAN response to a field in VASP, 4 runs (100 to 102 atoms): 1,800 to 3,352 s each on 16 vCPUs (AMD EPYC, Intel Xeon).", "r²SCAN+rVV10 force constants in VASP, 4 runs (100 to 102 atoms): 1,301 to 2,912 s each on 16 vCPUs (AMD EPYC).", "r²SCAN+rVV10 elastic constants in VASP, 6 runs (100 to 102 atoms): 1,934 to 4,534 s each on 16 vCPUs (AMD EPYC).", "HSE06 levels in VASP, 4 runs (100 to 102 atoms): 362 to 382 s each on 16 vCPUs (AMD EPYC, Intel Xeon).", "r²SCAN optical spectrum in VASP, 4 runs (100 to 102 atoms): 2,249 to 2,847 s each on 16 vCPUs (AMD EPYC, Intel Xeon)."]}